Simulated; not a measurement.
{"formula": "SrSn(PO4)2", "space_group": "C2/c", "property": "point defect", "of": {"defect": "Sr on Sn's site"}, "method": {"name": "r²SCAN supercell at one k-point, searched from several starting structures in PBEsol, corrected for its size, and set against HSE06's band edges", "program": "VASP 6.6.1, with our DFT code for the band edges and the permittivity, and pydefect 0.10.1 for the correction"}, "notes": ["Charges from +2 to −2 were calculated, in a supercell of 96 atoms whose images lie 9.7 Å apart. There, at one mean-value k-point, away from Γ, VASP relaxed 19 defect structures with PBEsol, and then, with r²SCAN, the best at each charge that the defect held. A relaxation stops, often at its first step in the second functional, once it is predicted to gain under 4 meV more in the first or 8 meV in the second, and that gain is counted. One that runs out of steps may have up to 50 meV left. The size correction (after Kumagai and Oba) uses a static permittivity of 6.5 to 9.5 by axis.", "This Sr has no valence electron left to give once the defect's charge is −2, so at 0 the further holes are on the host's atoms. Only the nearest neighbours are listed, so longer bonds may be left out.", "The remaining notes are on the crystal's structure and ground state.", "The gap in r²SCAN is typically 20 to 30% too narrow, by our tests."], "caution": "Some of these results are doubtful; see the notes after them.", "values": {"stable_charges": null, "transition_levels": null, "formation_energy_with_fermi_level_at_valence_band_top_eV": null, "formation_energy_with_fermi_level_in_mid_gap_eV": null}, "structure": {"cell": {"a": 16.746, "b": 5.24, "c": 8.133, "beta": 115.98}, "sites": [["Sr", "4e", 0, 0.6796, 0.25], ["Sn", "4c", 0.25, 0.25, 0], ["P", "8f", 0.1416, 0.2383, 0.258], ["O", "8f", 0.0513, 0.2801, 0.1012], ["O", "8f", 0.1416, 0.0197, 0.8544], ["O", "8f", 0.1584, 0.459, 0.3983], ["O", "8f", 0.2209, 0.2297, 0.2127]], "relaxed_in": "r²SCAN", "starting_structure": "a measured one from the Crystallography Open Database"}, "ground_state": {"method": "r²SCAN", "program": "our DFT code", "energy_above_hull_meV_per_atom": 0, "magnetic_order": "none"}, "notes_on_the_results": {"notes": ["The band edges are HSE06's, by our DFT code, 5.8 eV apart. Aligned by the mean electrostatic potential, HSE06's valence-band top lies 0.84 eV below r²SCAN's, and its conduction-band bottom 0.30 eV above r²SCAN's, whose gap is 4.69 eV with the supercell's settings. These values leave out spin–orbit coupling, which hardly changes the ground state's gap. Unless it is said below, a deep level stays put while those edges move, so its depth changes by that edge's shift.", "The defect's levels aren't settled, since at a charge of 0 a run didn't finish or didn't settle.", "The study goes on without counting those runs of the defect, so none of the numbers below is settled. As the Fermi level rises through the gap, the defect's charge goes from 0 to −1, then −2. (0/−1) lies 1.42 eV above the valence-band top and 4.40 eV below the conduction-band bottom. (−1/−2) lies 2.00 eV above the valence-band top and 3.83 eV below the conduction-band bottom.", "At a charge of −2, it has 6 O at 2.29 to 2.50 Å, where Sn had 6 O at 2.00 to 2.07 Å, and lies 0.4 Å off the site. At a charge of −1, with one unpaired electron and 50% of the atoms' spin on two O, it has 6 O at 2.29 to 2.49 Å, where Sn had 6 O at 2.00 to 2.07 Å, and lies 0.4 Å off the site. At a charge of 0, it has 8 O at 2.35 to 2.85 Å, where Sn had 6 O at 2.00 to 2.07 Å, and lies 0.4 Å off the site, and 2 O atoms have moved 0.7 to 1.0 Å off their sites, and two O have formed a bond of 1.51 Å.", "Formation energy, not settled: 2.89 eV with the Fermi level in mid-gap (5.30 eV at the valence-band top and −2.93 eV at the conduction-band bottom), under the conditions of growth that favour the defect most, with chemical potentials, counted from the elements at 0 K, of −6.85 eV for Sr and −3.45 eV for Sn, in equilibrium with O₂ gas at 1000 K and 1 bar and solid Sr₂P₂O₇ from the Materials Project. Under the conditions that favour it least, it costs 1.94 eV more. Where the energy is below zero, the defect would form until it had moved the Fermi level.", "At a charge of −1 the defect can capture an electron from the conduction-band bottom, which frees 3.83 eV. Its luminescence isn't settled, since its levels aren't, so these numbers are only for information. The atoms then move, by 2.9 amu^½ Å in mass-weighted distance, and give 0.81 eV to phonons, so the emission peaks at 3.02 eV. Of that relaxation, 0.38 eV is the correction for the cell's size, mostly for the ions' polarisation beyond it. The motion and its forces are only those within the cell. By the forces that set off that motion, the phonons' mean energy is 85 meV, and so the Huang–Rhys factor is 9.5. That makes the band 0.62 eV wide at half its height in the cold, and 0.64 eV at 300 K. The two states' parabolas cross 2.8 eV up, which is the classical barrier to capture without light. Any error in HSE06's gap passes into these energies.", "At a charge of 0 at least one starting structure didn't settle, or rearranged the whole cell, and is left out. Not every starting structure settled in the search for a distortion that traps a hole at a charge of −2, so a lower state at a charge of −1 may have been missed.", "These further numbers aren't settled. At a charge of −1 the search for a trapped hole found one that is bound by 2.93 eV, but without the hole that structure relaxes in PBEsol to 0.19 eV below the counted one at −2. The distortion that traps the hole costs 1.27 eV, so that its light would peak at 1.63 eV."], "on_the_method": {"known_error": "This sort of defect wasn't checked systematically, but donors' levels deeper than 0.1 eV were 0.4 eV from measured ones on average, and anion vacancies' 0.6 eV; formation energies were 0.5 eV off for Schottky and Frenkel pairs, nearly all in halides, and a like calculation of neutral oxygen vacancies was 0.8 eV off."}}, "run_times": {"this_property": ["Our DFT code, r²SCAN single point (24 atoms, 36 k-points): 17 s on 4 vCPUs (AMD EPYC).", "Our DFT code, HSE06 single point (24 atoms, 16 k-points): 40 s on 16 vCPUs (AMD EPYC).", "Our DFT code, r²SCAN single point with band energies (24 atoms, 72 k-points, bands at 4 k-points): 8 s on 16 vCPUs (AMD EPYC).", "Our DFT code, r²SCAN DFPT Γ-point phonons, permittivity and Born charges with their ground state (24 atoms, 36 k-points, further k-points of its own for the field's response): 44 s on 16 vCPUs (AMD EPYC).", "pydefect, finite-size charge corrections, 28 runs: 2 to 6 s each on 4 vCPUs, summing to 89 s.", "Its runs, timed or not, include those on the perfect crystal, and any on an element, but not those behind its hull of competing phases."]}}